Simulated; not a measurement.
{"formula": "CaMg3Ag4", "space_group": "P4/mmm", "property": "optical response and colour of a metal", "method": {"name": "r²SCAN", "program": "dft", "known_error": "In our tests on 21 metals, its reflectance near 633 nm missed the measured one by 4 percentage points in the median, but by 19 to 28 in copper, TiN and AuAl₂, and in an earlier test by 38 in VN."}, "notes": ["The spectrum is that of independent particles, without local fields or spin–orbit coupling. The free electrons' damping isn't calculated, but taken as 0.1 eV. The transitions between bands are smeared by 0.1 eV, and their lifetimes, which would smooth peaks and dips, are left out.", "A reflectance is a flat surface's at normal incidence, and the colour is that of its mirror reflection in daylight. They and ε are means over polarisations. The film is free-standing and has that mean ε, and the sunlight is AM1.5G. The sphere is far smaller than the wavelength, and a value for a range is a mean over photon energy.", "r²SCAN puts the filled d bands of Ag too high, so any transitions from them begin too low, in a true metal by some tenths of an eV.", "The lowest plasmon is taken as the first energy at which ε₁ rises through zero with an ε₂ under 2, or under 5 if that zero is sharp. The strongest peak of energy loss can lie far higher. Over 8 eV ε₁ often grazes zero, so the plasmon can be many eV wide, and another zero could have counted. Its energy hasn't been tested against measurement."], "values": {"unscreened_plasma_energy_of_free_electrons_eV": 7.01, "polarisation_of_plasmon_and_onset": "none, as they are those of the mean ε", "lowest_plasmon_eV": 8.01, "interband_onset_eV": null, "reflectance_percent": {"450 nm": 82, "550 nm": 85, "633 nm": 85, "650 nm": 85}, "permittivity_at_633_nm": {"ε1": -20, "ε2": 8.8}, "interband_ε2": {"0.5 eV": 63, "0.75 eV": 43, "1 eV": 39, "1.25 eV": 24, "1.5 eV": 14, "2 eV": 7.7, "3 eV": 2.3, "5 eV": 2.7}, "plasmonic_quality_−ε1/ε2_at_633_nm": 2.3, "colour_CIELAB": {"L*": 94, "a*": -1, "b*": 2, "C*": 2}, "sunlight_absorbed_by_an_opaque_piece_percent": 15, "daylight_through_a_10_nm_film_percent": 36, "width_of_hyperbolic_range_eV": 0.0, "absorption_of_a_small_sphere_in_water_um2_per_um3": {"400 to 700 nm": 16, "700 to 1350 nm": 1.9}, "mean_interband_ε2_from_800_to_2500_nm": 34}, "structure": {"cell": {"a": 4.824, "c": 6.837}, "sites": [["Ca", "1a", 0, 0, 0], ["Mg", "1b", 0, 0, 0.5], ["Mg", "1c", 0.5, 0.5, 0], ["Mg", "1d", 0.5, 0.5, 0.5], ["Ag", "4i", 0, 0.5, 0.2742]], "relaxed_in": "r²SCAN", "starting_structure": "a calculated one from the Alexandria database"}, "ground_state": {"method": "r²SCAN", "program": "dft", "energy_above_hull_meV_per_atom": 42, "magnetic_order": "none"}, "notes_on_the_results": {"notes": ["The free electrons' plasma energy is 7.01 eV (7.0 across c and 7.1 along c). The mean ε₁ first rises through zero at 5.04 eV, but with an ε₂ of 2.8 that is too damped to count as a plasmon. With such a loss a zero counts only if its width is under a fifth of its energy, and this one's width is 2.27 eV. The lowest zero that is sharp, or has little loss, is the plasmon at 8.01 eV. By axis, the lowest plasmons are: 7.91 eV across c and none under 8 eV (a zero at 4.78 eV is too damped) along c.", "Up to 8 eV, the mean ε₂ of the transitions between bands has a local peak of 4.1 at 5.3 eV. It is already over 1 at 0.3 eV, the lowest energy that is looked at, so no onset is given. A clear window, in which it stays under 1 just above the plasmon, is looked for only where the plasmon lies under 5 eV.", "At 633 nm, depending on the polarisation, it reflects 83% across c and 88% along c, a contrast of 5 points.", "Between 0.5 and 5 eV, a small sphere of it in water absorbs with its most prominent peak at 3.64 eV, where its cross-section for each volume is 171 μm² per μm³ and ε is −4.0 + 1.6i for the polarisation that absorbs most. The sphere's plasmon needs ε₁ near −3.5 and a small ε₂.", "From 4.78 eV to 5.29 eV, ε₁ is negative for one polarisation and positive for another, and that is the widest of several such stretches. But to count as hyperbolic it has to be larger in size than ε₂ in both, and no such range is 0.05 eV wide. Within that stretch it comes nearest at 4.95 eV, where ε is −0.63 + 2.7i across c and 0.54 + 2.4i along c."]}, "run_times": {"this_property": ["r²SCAN single point with independent-particle optics (8 atoms, 392 k-points, 196-point k-mesh for the optics, 113 bands, k·p interpolation between the k-points): 54 s on 4 vCPUs (AMD EPYC)."]}}